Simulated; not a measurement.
{"formula": "CePH", "space_group": "P6_3/mmc", "property": "Bader charges", "method": {"name": "r²SCAN, with Bader's analysis of the density", "program": "our DFT code", "known_error": "In our tests on over 100 crystals, our DFT code's and VASP's mean charges of an element differed by 0.01 e in the median, and by about 0.3 e at most, in perchlorates, where our DFT code's match a calculation with all the electrons."}, "notes": ["A Bader charge is not an oxidation state: in a salt it's usually smaller, and in an alloy it also counts how the atoms share the space.", "Our own script averages the atoms' charges, and gives any maximum of the density on a bond between two like atoms of a non-metal or metalloid to those atoms.", "The remaining notes are on the crystal's structure and ground state.", "r²SCAN leaves the 4f electron of trivalent Ce at the Fermi level, which can make an insulator a metal. A partly filled 4f shell has several states in r²SCAN, and a calculation can end in one that is up to 0.1 eV per atom above the lowest."], "caution": "The crystal's structure or ground state is in some doubt; see the notes after the results.", "structure": {"cell": {"a": 3.935, "c": 7.253}, "sites": [["Ce", "2c", "1/3", "2/3", 0.25], ["P", "2a", 0, 0, 0], ["H", "2d", "1/3", "2/3", 0.75]], "relaxed_in": "r²SCAN", "starting_structure": "a calculated one, made by putting other elements into a structure from the Materials Project or the Crystallography Open Database and relaxing it with the learned potential PET-OMat"}, "values": {"mean_charges_e": {"Ce": 1.73, "P": -1.23, "H": -0.5}, "mean_basin_volumes_Å3": {"Ce": 18.1, "P": 23.9, "H": 6.6}}, "ground_state": {"method": "r²SCAN", "program": "our DFT code", "energy_above_hull_meV_per_atom": 53, "magnetic_order": "none"}, "notes_on_the_results": {"notes": ["The remaining notes are on the crystal's structure and ground state.", "At its size, the gap in r²SCAN is typically 20 to 40% too narrow, by our tests, and can be under half the real one.", "Its Ce comes out tetravalent, with no moment, which is doubtful in a compound without N, O, F or Cl: in our tests Ce was trivalent in all 30 such compounds that had a gap and a measured structure, though most of their formulas ask for that. So the real crystal, if it exists, may have moments on Ce, and then a narrower gap or none, whatever the method's usual error."]}, "run_times": {"this_property": ["Our DFT code, r²SCAN single point with Bader charges (6 atoms, 500 k-points): 18 s on 4 vCPUs (Intel Xeon)."]}}